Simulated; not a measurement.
{"formula": "K2SeI6", "space_group": "I4/m", "property": "relaxed structure and formation energy", "method": {"name": "r²SCAN+rVV10", "program": "dft"}, "notes": ["A learned potential took the relaxation's first steps, and DFT finished it. No distortion of lower symmetry was looked for, except any that an order of spins or orbitals brings, so the crystal may be unstable against one.", "The values with spin–orbit coupling rest on a further run, with no atom moved. All the others leave it out.", "The hull is built from a list of measured and predicted phases of these elements, in the same method. Most of those were relaxed by a learned potential and then loosely by DFT, which in a few left the potential's cell as it was.", "A label such as I1 counts that element's sites, in the structure's order.", "The formation energy is relative to bcc K, trigonal Se and solid I₂.", "The gap of a halide in r²SCAN+rVV10 is typically 25 to 35% too narrow, by our tests.", "With spin–orbit coupling a gap in r²SCAN+rVV10 is usually too narrow, so it needn't be nearer the real one than the gap without."], "values": {"formation_energy_eV_per_atom": -0.746, "energy_above_hull_meV_per_atom": 25, "cohesive_energy_eV_per_atom": 2.22, "band_gap_eV": 1.39, "gap_is_direct": false, "least_direct_gap_eV": 1.46, "density_g_per_cm3": 4.39, "volume_Å3_per_atom": 38.6, "magnetic_order": "none", "formation_energy_with_spin_orbit_eV_per_atom": -0.74, "band_gap_with_spin_orbit_eV": 1.25, "least_direct_gap_with_spin_orbit_eV": 1.32, "dimensions_of_bonding": 3, "is_polar": false, "nearest_neighbours_Å": {"Se–I": 2.82, "K–I": 3.64}, "neighbours": {"K": "8 I (4 at 3.64 and 4 at 3.82 Å) [4 more I at 4.45 Å]", "Se": "6 I at 2.82 Å [SeI₆ octahedron]", "I1": "1 Se at 2.82 Å and 4 K at 3.82 Å", "I2": "1 Se at 2.82 Å and 2 K at 3.64 Å"}, "lowest_mixture_of_other_formulas": [{"formula": "KI3", "space_group": "Pnma", "share_of_atoms": 0.889, "formation_energy_eV_per_atom": -0.867, "structure_is_by_analogy": true}, {"formula": "Se", "share_of_atoms": 0.111}], "energy_above_that_mixture_meV_per_atom": 25}, "structure": {"cell": {"a": 7.635, "c": 11.921}, "sites": [["K", "4d", 0, 0.5, 0.25], ["Se", "2a", 0, 0, 0], ["I", "4e", 0, 0, 0.2366], ["I", "8h", 0.1993, 0.3117, 0]], "relaxed_in": "r²SCAN+rVV10", "before_relaxation": {"source": "a calculated one, made by putting other elements into a structure from the Materials Project or the Crystallography Open Database and relaxing it with the learned potential PET-OMat", "space_group": "I4/m", "cell": {"a": 7.853, "c": 12.203}, "sites": [["K", "4d", 0, 0.5, 0.25], ["Se", "2a", 0, 0, 0], ["I", "4e", 0, 0, 0.2329], ["I", "8h", 0.1963, 0.3056, 0]]}}, "notes_on_the_results": {"notes": ["Another structure of this formula, one built by analogy with a form of K₂TeI₆, in space group P2_1/c, lies 5 meV per atom below the crystal, which counts as a tie, and has nearly the same volume.", "No moments survive from a start with parallel spins.", "The band gap is indirect, from a point near k = (0.11, 0.17, 0.08) to the zone-boundary point k = (0.5, 0, 0.5). The least direct gap lies at the zone-boundary point k = (0.5, 0, 0.5). Here k is in the reciprocal axes of the conventional cell."], "on_the_method": {"known_error": "On compounds with a large volume per atom in our tests, it missed measured formation enthalpies by 0.06 eV per atom and volumes by 1.7% on average. Its competing phases and elements may have used any of our builds. Put on one zero, their energies agreed within 0.13 meV per atom in nine of ten, but about one magnetic run in fifty ended in another state."}}, "run_times": {"relaxation_and_ground_state": ["The learned potential PET-MAD, first guess at the structure, which DFT may not use (9 atoms): 14 s on 4 vCPUs (AMD EPYC).", "r²SCAN+rVV10 single point, 2 runs (9 atoms): 9 s (16 k-points) and 19 s (3×3×3 k-mesh, spin-polarised) on 4 vCPUs (Intel Xeon).", "r²SCAN+rVV10 relaxation (9 atoms, 3×3×3 k-mesh, 6 steps): 16 s on 4 vCPUs (Intel Xeon).", "r²SCAN+rVV10 relaxation (9 atoms, 5×5×5 k-mesh, 2 steps): 5 s on 16 vCPUs (Intel Xeon).", "r²SCAN+rVV10 single point with band energies (9 atoms, 3×3×3 k-mesh, bands at 36 k-points): 21 s on 4 vCPUs (Intel Xeon).", "r²SCAN+rVV10 single point with band energies (9 atoms, 3×3×3 k-mesh, bands at 62 k-points): 28 s on 16 vCPUs (Intel Xeon).", "r²SCAN+rVV10+SOC single point with band energies, 2 runs (9 atoms, 16 k-points): 6 s (bands at 10 k-points) and 10 s (with a search for the band edges over many further k-points) on 16 vCPUs.", "Together these used 18 vCPU-minutes."]}}